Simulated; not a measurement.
{"title": "Selective deposition: binding and first reactions of Hf(OtBu)₄ [tetrakis(tert-butoxo)hafnium] on TiN(111), with a full layer of O in the places of the next N, and H on one O in three", "notation": "A star marks what is bound to the surface. OtBu is tert-butoxo.", "series": [{"series": "Selective deposition: Hf(OtBu)₄ [tetrakis(tert-butoxo)hafnium] on each surface", "what_changes": "the surface"}, {"series": "Selective deposition: each precursor on TiN(111), with a full layer of O in the places of the next N, and H on one O in three", "what_changes": "the precursor"}], "method": {"slab": "The slab was cut from the bulk crystal, with 7 atomic layers, of which 4 are Ti. The lowest 3 are held at the bulk's places. A held layer of O covers its back. Its pattern was then repeated in a wider cell. For this record DFT relaxed all but the 84 held atoms of the slab's 196 (Ti₈₄N₆₃H₇O₄₂), in a periodic cell of 13.69 by 13.69 Å at 120° (1.62 nm²) that is 32.5 Å high.", "dft": "Plane-wave PAW DFT, with a cutoff of 540 eV (around which the plane waves fade out), a 3×3 mesh of k-points shifted from Γ by 0.5 and 0.5 of a step, Gaussian smearing of 0.2 eV and a dipole correction. Each gas is one molecule in a box, at the same cutoff. Structures were converged on r²SCAN+rVV10's own forces, to 0.03 eV/Å unless a doubt says otherwise, by our optimiser, in which a learned potential only chooses the next point. Each energy is then a single point with a search for lower electronic states, magnetic ones included. The values in optB88-vdW, rev-vdW-DF2 and RPBE are such single points on r²SCAN+rVV10's structures, and not those methods' own minima or saddles. RPBE has no dispersion term, so can put a state that dispersion binds, as it does a large adsorbed molecule, far too high.", "search_for_poses": "Poses of the whole molecule were proposed by the learned potential PET-MAD-S 1.6.0 and another learned potential, from 240 starts and by brief heating. DFT relaxed 6 of the lowest. The bound state is the lowest that stayed whole, of those and of the reactions' own starts, and a lower one may exist.", "search_for_reactions": "The sorts of reaction were chosen by rule, from the molecule's groups and the face's sites. Each was searched with the potential PET-MAD (PET-MAD-S 1.6, learned from r²SCAN without spin), with D3(BJ) added, from many docked starts at a few sites of each kind and from the lowest poses, by climbing from half-made bonds and by driving them. DFT followed the likeliest paths of the likeliest sorts, going by their tops and by how firmly their products are held. A product is its own path's, and a lower one may lie at another site. No barrier was searched for between the gas, the bound state and a path's own start. A lower path, or another reaction altogether, may exist.", "warnings": "The optimiser's points go through the program's interface for dynamics, which can warn of a trajectory's energy whenever the search jumps to an unrelated structure. A real change of electronic state at a given structure shows against its single point, and is then listed as a doubt.", "states": "All of these are r²SCAN+rVV10's, unless a key names another method. An atom's number is its place in the cell, and a bonded neighbour is any atom within about 1.3 times the sum of the covalent radii, which at a saddle can be a mere contact. Energies count from the surface before the step, with any arriving gas far away. An imaginary wavenumber is from DFT's curvature along a direction that the optimiser's model gave, so its size is a lower limit. Where a molecule has no bound empty level, its LUMO is a state of its box. The dipole is the whole cell's, and is positive where its positive end is on top. Positions are those of the molecule and the atoms that hold it, with the vacuum along +z."}, "known_errors": ["This method's transition states missed our check against measurements: r²SCAN+rVV10 put 18 of 19, mostly of small molecules on silicon and metals, lower against the gas than experiments do, and was off by 0.38 eV on average (76% of their mean size, or 3.7 decades in a rate at 250 °C), and rev-vdW-DF2 by 0.30 eV (59%). A second check judged r²SCAN+rVV10's mean errors by pass marks that we fixed beforehand. Its measurements are mostly of small molecules, and its desorptions mostly of weakly bound ones, near 200 K. The 55 free-energy barriers to desorption from metals were 22% off, mostly too high, which passes, but is no better than guessing one value for all (rev-vdW-DF2 was 30% off, mostly too low, and misses). Without Au and Ag r²SCAN+rVV10's error is 32%, which would miss. The 31 on bare oxides and graphite were 18% off, which passes (rev-vdW-DF2 was 29% off, and misses). The 20 prefactors of desorption were 1.5 decades off, mostly too high, which only just passes, but is no better than guessing one value for all. The 16 free-energy barriers to a first reaction on metals were 26% off, mostly too low, which misses (rev-vdW-DF2 was 26% off, mostly too low, and misses). The 14 free-energy barriers to a layer's decomposition on metals were 51% off, mostly too high, which misses, and is no better than guessing one value for all (rev-vdW-DF2 was 50% off, and misses). The worst was four times too high, in a perfect layer that left its fragments no free site, and 3 more layers gave no value. The 10 chances that a precursor reacts at a collision were 4.2 decades off, too high in 8, which misses, and is no better than guessing one value for all (rev-vdW-DF2 was 4.0 decades off, too high in 8, and misses). About half of those references are our estimates from the dose that saturates a face, whereas the calculation is for its best site. The 12 chances that H₂ or CH₄ reacts at a collision with a metal were 1.6 decades off, too high in 12, which passes (rev-vdW-DF2 was 1.0 decades off, too high in 10, and passes). The 43 full layers' densities were 27% off, which misses. On metals the outcome was right for 42 of 43 molecules that react on heating, and 18 of 27 that leave whole, which misses. Another 5 of its slowest cases hadn't ended. No rate was checked for a precursor of Mo, Ru or Hf, on a native oxide, or for any precursor on a layer.", "In r²SCAN+rVV10, 39 bound states moved by 0.02 eV on average (1% of the binding), and by 0.2 eV at most. The tops of 34 fastest reactions moved by 0.11 eV (11% of the barrier): four were lower by 0.1 to 0.5 eV, and three were higher, the worst by 0.8 and 1.2 eV. Once a slower reaction's top fell by 0.5 eV, which made it the fastest. Both searches share their potentials and their rules for sites, so they can miss the same path.", "Outside the rates, energies are electronic ones, extrapolated to no smearing, with no zero-point, thermal or entropy terms and no spin–orbit coupling. They hold for this slab and coverage, and the slab's size wasn't varied for this case.", "The face is one ideal slab, without steps, defects or impurities other than any that its description names, and it carries one such molecule in each cell.", "These are calculated steps on ideal slabs, and no forecast of whether or where a film grows, even where the methods agree. A rule that we built on such steps called 22 of 50 published cases of selective deposition rightly (44%), where always saying “no selectivity” gets 25.", "Our oxidised TiN ends in a closed, ordered layer, in which each O is bonded to three Ti, with no terminal OH or open Ti. In r²SCAN+rVV10 at 250 °C, eight inhibitors reacted 3 to 26 decades more slowly on it than on our amorphous TiO₂, so a real, disordered oxide on TiN may be far more reactive."], "doubts": ["The full, ordered layer is an idealised ending.", "Some of these results are doubtful; see the notes after them."], "binding": {"value": {"quantity": "adsorption energy, which is negative where it binds. With its sign turned it's the barrier to desorption, if none lies in the way of adsorption", "eV": {"r²SCAN+rVV10": -1.73, "optB88-vdW": -1.79, "rev-vdW-DF2": -1.28, "RPBE": 1.98}, "agreement": "The slab's 3 methods with dispersion agree on the sign, and span 0.51 eV, or 29% of r²SCAN+rVV10's value. RPBE, without dispersion, has the opposite sign to r²SCAN+rVV10."}, "relaxed_poses_above_the_lowest_in_r²SCAN+rVV10_eV": "0.00 (it reacted), 0.00 (it reacted), 0.26 (it reacted), 0.61, 1.08, 1.11. These are the relaxations' own energies, before any search for a lower magnetic state.", "held_by": "1 bond between its Hf and the face's O and 3 hydrogen bonds between its O and the face's H", "shortest_distances_Å": {"its Hf to the face's O": 2.33, "its O to the face's H": 1.48}, "its_most_stretched_bond": "Hf–O, by 5%", "states": {"the surface alone": {"bonded_neighbours_Å": {"H159": "O152 0.96", "O165": "Ti137 1.97, Ti127 1.97, Ti144 1.97"}, "bader_charges_e": {"H159": 0.61, "O165": -1.23}, "work_function_eV": 3.53, "dipole_e_Å": 2.15}, "the free molecule": {"bonded_neighbours_Å": {"Hf197": "O202 1.92, O244 1.92, O216 1.92, O230 1.92", "O216": "C213 1.41, Hf197 1.92"}, "bader_charges_e": {"Hf197": 2.64, "O216": -1.27}, "homo_lumo_gap_eV": {"r²SCAN+rVV10": 5.77}}, "the bound molecule": {"bonded_neighbours_Å": {"H159": "O152 1.03", "O165": "Ti137 2.11, Ti127 2.11, Ti144 2.11, Hf197 2.33", "Hf197": "O202 1.98, O244 2.02, O230 2.02, O216 2.02, O165 2.33", "O216": "C213 1.46, Hf197 2.02"}, "bader_charges_e": {"H159": 0.66, "O165": -1.35, "Hf197": 2.69, "O216": -1.21, "sum over the atoms from the gas": 0.12}, "work_function_eV": 3.08, "dipole_e_Å": 2.55}}, "vibrations": {"method": "r²SCAN+rVV10, harmonic, with imaginary wavenumbers written as negative", "moving_atoms": "C16H39HfO5", "zero_point_energy_less_the_reactants_eV": 0.16, "wavenumbers_per_cm": [3201, 3201, 3200, 3154, 3153, 3153, 3142, 3141, 3141, 3139, 3139, 3139, 3117, 3110, 3110, 3099, 3099, 3098, 3089, 3088, 3088, 3087, 3087, 3087, 3050, 3041, 3040, 3030, 3029, 3029, 3023, 3022, 3022, 3018, 3017, 3017, 2471, 2377, 2373, 1526, 1522, 1520, 1520, 1507, 1507, 1499, 1499, 1498, 1491, 1491, 1491, 1488, 1485, 1485, 1482, 1482, 1475, 1469, 1469, 1466, 1462, 1462, 1461, 1418, 1410, 1409, 1409, 1387, 1387, 1382, 1380, 1380, 1373, 1373, 1373, 1273, 1270, 1270, 1264, 1264, 1262, 1236, 1236, 1204, 1186, 1186, 1183, 1159, 1154, 1154, 1058, 1057, 1055, 1045, 1045, 1045, 1041, 1041, 1011, 1010, 1009, 965, 963, 963, 945, 935, 923, 923, 922, 916, 916, 916, 905, 905, 893, 884, 884, 786, 778, 776, 776, 569, 529, 527, 527, 496, 496, 491, 484, 483, 472, 469, 469, 429, 409, 408, 396, 396, 396, 390, 368, 368, 364, 364, 355, 354, 354, 315, 315, 311, 299, 298, 287, 284, 284, 282, 278, 277, 247, 228, 214, 214, 196, 196, 183, 167, 162, 162, 147, 137, 137, 119, 119, 109, 94, 77, 77, 75, 55, 55, 40, 40, 31]}, "positions_Å": "Ti127 1.36 6.74 14.24; Ti137 4.24 6.28 14.24; Ti144 3.20 9.01 14.24; O152 3.90 4.55 15.33; H159 3.79 4.84 16.31; O165 2.93 7.34 15.50; Hf197 2.93 7.34 17.83; C198 2.07 8.48 21.82; C199 2.93 7.34 21.26; C200 2.38 6.02 21.82; C201 4.35 7.51 21.82; O202 2.93 7.34 19.81; H203 2.11 8.44 22.91; H204 2.43 9.46 21.51; H205 1.03 8.38 21.52; H206 1.35 5.84 21.51; H207 2.39 6.08 22.91; H208 2.98 5.17 21.52; H209 5.02 6.71 21.51; H210 4.29 7.50 22.91; H211 4.79 8.46 21.52; C212 2.20 4.05 19.09; C213 3.61 4.28 18.56; C214 4.07 3.03 17.82; C215 4.66 4.59 19.62; O216 3.55 5.42 17.65; H217 1.56 3.76 18.25; H218 2.18 3.25 19.83; H219 1.80 4.95 19.54; H220 4.17 2.22 18.54; H221 3.35 2.72 17.06; H222 5.04 3.18 17.35; H223 5.64 4.65 19.14; H224 4.45 5.55 20.09; H225 4.69 3.81 20.38; C226 -1.36 8.51 17.82; C227 -0.05 8.28 18.56; C228 0.45 9.62 19.09; C229 -0.30 7.22 19.62; O230 0.96 7.77 17.65; H231 -2.12 8.83 18.54; H232 -1.27 9.29 17.06; H233 -1.72 7.59 17.35; H234 0.53 10.32 18.26; H235 1.44 9.52 19.54; H236 -0.23 10.03 19.84; H237 -1.00 7.58 20.38; H238 -0.75 6.34 19.14; H239 0.62 6.92 20.09; C240 6.10 10.47 17.82; C241 5.24 9.45 18.56; C242 4.45 10.20 19.62; C243 6.15 8.35 19.09; O244 4.29 8.83 17.65; H245 6.75 10.97 18.54; H246 6.72 10.01 17.06; H247 5.48 11.24 17.35; H248 5.11 10.62 20.39; H249 3.73 9.55 20.09; H250 3.91 11.03 19.14; H251 6.85 8.73 19.84; H252 6.72 7.93 18.25; H253 5.57 7.54 19.54"}, "reactions": [{"sort": "exchange of its OtBu with the face's O–H", "equation": "O–H* + Hf(OtBu)₄ → O–Hf(OtBu)₃* + tBuOH", "reacting_bonds": {"where_the_path's_search_began": "at an O atom bonded to three Ti, with the proton of a neighbour, an OH bonded to three Ti", "bonds_to_form": ["H157–O244", "Hf197–O165"], "bonds_to_break": ["O150–H157"], "bonds_free_to_break_or_stay": ["Hf197–O244"]}, "outcome": "No saddle was found. The path rose to a shallow minimum 0.06 eV above its start. So as far as it was followed, the step needs only the rise to the products apart. The rest of the way to the gas wasn't calculated.", "values": [{"quantity": "energy of the path's last minimum, from the reactants apart. It lies near or above the products apart, and no barrier between the two is known", "eV": {"r²SCAN+rVV10": -1.67, "optB88-vdW": -1.74, "rev-vdW-DF2": -1.23, "RPBE": 2.06}, "agreement": "The slab's 3 methods with dispersion agree on the sign, and span 0.51 eV, or 31% of r²SCAN+rVV10's value. RPBE, without dispersion, has the opposite sign to r²SCAN+rVV10."}, {"quantity": "reaction energy with the by-product in the gas, from the reactants apart", "eV": {"r²SCAN+rVV10": -1.58, "optB88-vdW": -1.71, "rev-vdW-DF2": -1.35, "RPBE": 0.29}, "agreement": "The slab's 3 methods with dispersion agree on the sign, and span 0.36 eV, or 23% of r²SCAN+rVV10's value. RPBE, without dispersion, has the opposite sign to r²SCAN+rVV10."}], "states": [{"state": "the path's start", "is": "a minimum", "energy_eV": -1.73, "lengths_Å": {"H157–O244": 1.48, "Hf197–O165": 2.33, "O150–H157": 1.03, "Hf197–O244": 2.02}, "bonded_neighbours_Å": {"O150": "H157 1.03, Ti144 2.07, Ti128 2.09, Ti138 2.10", "H157": "O150 1.03", "O165": "Ti137 2.11, Ti127 2.11, Ti144 2.11, Hf197 2.33", "Hf197": "O202 1.98, O216 2.02, O230 2.02, O244 2.02, O165 2.33", "O244": "C241 1.46, Hf197 2.02"}, "bader_charges_e": {"O150": -1.35, "H157": 0.66, "O165": -1.35, "Hf197": 2.69, "O244": -1.21, "sum over the atoms from the gas": 0.13}, "work_function_eV": 3.09, "dipole_e_Å": 2.55}, {"state": "the path's end", "is": "a minimum", "energy_eV": -1.67, "lengths_Å": {"H157–O244": 1.09, "Hf197–O165": 2.24, "O150–H157": 1.34, "Hf197–O244": 2.13}, "bonded_neighbours_Å": {"O150": "Ti144 2.03, Ti128 2.03, Ti138 2.04", "H157": "O244 1.09", "O165": "Ti137 2.13, Ti144 2.14, Ti127 2.14, Hf197 2.24", "Hf197": "O202 1.99, O230 2.00, O216 2.00, O244 2.13, O165 2.24", "O244": "H157 1.09, C241 1.49, Hf197 2.13"}, "bader_charges_e": {"O150": -1.3, "H157": 0.65, "O165": -1.37, "Hf197": 2.7, "O244": -1.22}, "work_function_eV": 2.83, "dipole_e_Å": 2.78}, {"state": "the surface after the step", "is": "a minimum", "lengths_Å": {"Hf197–O165": 1.99}, "bonded_neighbours_Å": {"O150": "Ti128 1.97, Ti138 1.97, Ti144 1.98", "O165": "Hf197 1.99, Ti137 2.11, Ti144 2.12, Ti127 2.13", "Hf197": "O202 1.88, O230 1.95, O216 1.95, O165 1.99"}, "bader_charges_e": {"O150": -1.24, "O165": -1.37, "Hf197": 2.63}, "work_function_eV": 3.05, "dipole_e_Å": 2.58}, {"state": "the leaving gas", "is": "a molecule of C₄H₁₀O", "lengths_Å": {"H157–O244": 0.96}, "bonded_neighbours_Å": {"H157": "O244 0.96", "O244": "H157 0.96, C241 1.44"}, "bader_charges_e": {"H157": 0.55, "O244": -1.11}, "homo_lumo_gap_eV": {"r²SCAN+rVV10": 6.24}}], "positions_Å": {"the surface after the step": "Ti127 1.31 6.73 14.17; Ti128 6.19 8.46 14.31; Ti137 4.28 6.24 14.18; Ti138 5.21 11.30 14.32; Ti144 3.26 9.09 14.23; O150 4.89 9.59 15.25; O165 2.94 7.34 15.39; Hf197 2.84 7.23 17.38; C198 4.12 10.85 18.41; C199 4.69 9.52 18.89; C200 4.60 9.40 20.41; C201 6.12 9.33 18.41; O202 3.88 8.48 18.33; H203 4.73 11.68 18.79; H204 4.12 10.89 17.32; H205 3.10 10.99 18.77; H206 3.56 9.50 20.74; H207 5.19 10.18 20.89; H208 4.98 8.43 20.73; H209 6.50 8.36 18.71; H210 6.76 10.10 18.84; H211 6.17 9.40 17.32; C212 3.68 5.07 20.18; C213 4.18 4.66 18.80; C214 3.90 3.19 18.52; C215 5.66 4.98 18.63; O216 3.45 5.43 17.82; H217 2.62 4.85 20.27; H218 4.22 4.53 20.96; H219 3.84 6.14 20.34; H220 4.37 2.57 19.29; H221 2.82 3.00 18.53; H222 4.29 2.88 17.55; H223 6.00 4.73 17.62; H224 5.84 6.05 18.80; H225 6.26 4.41 19.34; C226 -1.33 7.41 18.52; C227 0.03 8.04 18.79; C228 -0.02 9.55 18.63; C229 0.55 7.65 20.17; O230 0.96 7.52 17.82; H231 -2.04 7.71 19.28; H232 -1.72 7.71 17.55; H233 -1.24 6.32 18.53; H234 -0.35 9.82 17.63; H235 0.97 9.98 18.80; H236 -0.72 9.99 19.35; H237 -0.10 8.03 20.96; H238 0.60 6.56 20.26; H239 1.55 8.06 20.33"}}], "other_sorts_that_were_searched": [{"sort": "a reaction in which the face's O–H bond parts", "equation": "Hf(OtBu)₄ → HfC₁₆H₃₆O₄(H₂)*, with what it took from the face in brackets", "outcome": "It fell only from a start that lay far above the reactants."}], "rates": {"about": "Rates are by transition-state theory, from each named method's energies on r²SCAN+rVV10's structures, with a value for each temperature. The spread is the range of the methods' logarithms. rev-vdW-DF2 and optB88-vdW are close kin, so their agreement shows little. Gases are ideal, with their translation, rigid rotation, symmetry number and spin. Calculated vibrations are r²SCAN+rVV10's harmonic ones, of the whole molecule and of the surface's light atoms that it engages. A small imaginary one counts as real, and any under 50 cm⁻¹ is raised to that. Every site is taken to cover 0.2 nm², to match the calculated one, to ignore its neighbours and to trap each molecule that strikes it while it's empty. Desorption follows from that by detailed balance. “At once” marks a constant over kT/h, about 10¹³ s⁻¹, where this theory fails and no spread is given. A reaction's rate is how fast an unreacted site is converted for good, if that were its only reaction. A product can fall back until its by-product leaves, or until a further step uses it up, which is assumed to take a second. Only the time that a site spends unreacted is counted, so a rate can exceed that step's. The rate includes the wait for a molecule, so it can't exceed the collisions, and methods that all reach that limit may still differ on the barrier. Tunnelling, other conformers and a weakly bound molecule's free gliding are left out, so the spread isn't the whole error. These are single steps on an ideal face, and not rates of growth.", "celsius": [150, 250, 350, 450], "gas_pressure_Pa": 10, "log10_collisions_with_a_site_per_second": [4.1, 4.0, 4.0, 4.0], "the_whole_molecule": {"vibrations": "calculated", "entropy_of_adsorption_J_per_mol_K_at_250_C_and_1_bar": -353, "desorption": {"log10_prefactor_per_second_at_250_C": 26.2, "arrhenius_activation_energy_eV_at_250_C": {"r²SCAN+rVV10": 1.68, "optB88-vdW": 1.74}, "log10_rate_constant_per_second": {"r²SCAN+rVV10": [6.3, 10.1, 12.7, "at once"], "rev-vdW-DF2": [11.6, "at once", "at once", "at once"], "optB88-vdW": [5.6, 9.5, 12.2, "at once"], "spread": [6.0, null, null, null]}}, "log10_share_of_sites_taken_if_it_did_not_react": {"r²SCAN+rVV10": [-2.2, -6.1, -8.7, -10.6], "rev-vdW-DF2": [-7.5, -10.4, -12.3, -13.7], "optB88-vdW": [-1.5, -5.5, -8.2, -10.2], "spread": [6.0, 4.9, 4.1, 3.5]}}, "reactions": [{"equation": "O–H* + Hf(OtBu)₄ → O–Hf(OtBu)₃* + tBuOH", "note": "Its energy rises all the way to its products, with no transition state.", "vibrations": "calculated", "desorption_of_its_by_product": "at once", "log10_chance_that_a_colliding_molecule_reacts_before_it_leaves": {"r²SCAN+rVV10": [0.0, 0.0, -0.3, -1.7], "rev-vdW-DF2": [-0.1, -1.8, -3.6, -4.8], "optB88-vdW": [0.0, 0.0, -0.1, -1.3], "spread": [0.1, 1.8, 3.5, 3.5]}, "log10_rate_per_site_per_second": {"r²SCAN+rVV10": [4.1, 4.0, 3.7, 2.2], "rev-vdW-DF2": [4.0, 2.2, 0.4, -0.9], "optB88-vdW": [4.1, 4.0, 3.9, 2.7], "spread": [0.1, 1.8, 3.5, 3.6]}}]}, "notes_on_the_results": {"doubts": ["The search for poses also met a reacted state (Hf(OtBu)₄ → HfC₁₆H₃₆O₄(H₂)*, with what it took from the face in brackets) at about -2.3 eV in r²SCAN+rVV10, below the bound molecule and every product on the surface that is given. No path to it is given, so the molecule may be held more firmly than these values and rates suggest."]}, "run_times": ["placing of the adsorbate's starts, by geometry alone: 24 s on 4 vCPUs (Intel Xeon).", "relaxations with a learned potential, and not DFT, 2 runs (253 atoms): 4 to 70 s each on one shared H100.", "anneals by molecular dynamics, and relaxations with a learned potential, and not DFT, 3 runs (238 to 253 atoms): 49 to 94 s each on one shared H100.", "search for poses with the learned potential PET-MAD-S 1.6.0 and D3 (253 atoms): 4,205 s on 16 vCPUs (AMD EPYC).", "r²SCAN+rVV10 relaxation, with the learned potential PET-MAD choosing the steps, 15 runs (196 to 253 atoms): 416 to 5,740 s each on 32 vCPUs (AMD EPYC, Intel Xeon).", "r²SCAN+rVV10 single point, with a search for lower electronic states, 10 runs (196 to 253 atoms): 1,460 to 6,514 s each on 32 vCPUs (AMD EPYC, Intel Xeon).", "r²SCAN+rVV10 relaxation of a molecule in the DFT code, with the learned potential PET-MAD choosing the steps (57 atoms): 172 s on 16 vCPUs (AMD EPYC).", "r²SCAN+rVV10 single point of a molecule in the DFT code, with a search for lower electronic states (57 atoms): 72 s on 16 vCPUs (AMD EPYC).", "a run of the DFT code that needed more memory, 6 runs (238 to 253 atoms): 1,406 to 5,088 s each on 32 vCPUs (AMD EPYC, Intel Xeon).", "r²SCAN+rVV10 single point, with a search for lower electronic states, 6 runs (238 to 253 atoms): 1,240 to 3,755 s each on 60 vCPUs (AMD EPYC, Intel Xeon).", "search for the step's paths with the learned potential PET-MAD and D3(BJ) (253 atoms): 8,686 s on 32 vCPUs (AMD EPYC).", "r²SCAN+rVV10 search for saddles and their ends in the DFT code, with the learned potential PET-MAD choosing the steps, 3 runs (253 atoms): 5,983 to 11,188 s each on 32 vCPUs (Intel Xeon).", "r²SCAN+rVV10 relaxation of a molecule in the DFT code, with the learned potential PET-MAD choosing the steps, 2 runs (15 atoms): 28 to 49 s each on 8 vCPUs (AMD EPYC, Intel Xeon).", "r²SCAN+rVV10 single point of a molecule in the DFT code, with a search for lower electronic states, 2 runs (15 atoms): 26 to 42 s each on 8 vCPUs (AMD EPYC, Intel Xeon).", "rev-vdW-DF2 single point, with a search for lower electronic states, 3 runs (196 to 253 atoms): 777 to 1,561 s each on 32 vCPUs (AMD EPYC, Intel Xeon).", "optB88-vdW single point, with a search for lower electronic states, 3 runs (196 to 253 atoms): 901 to 1,322 s each on 32 vCPUs (AMD EPYC, Intel Xeon).", "RPBE single point, with a search for lower electronic states, 3 runs (196 to 253 atoms): 798 to 1,581 s each on 32 vCPUs (AMD EPYC, Intel Xeon).", "rev-vdW-DF2 single point of a molecule in the DFT code, with a search for lower electronic states (57 atoms): 38 s on 16 vCPUs (AMD EPYC).", "optB88-vdW single point of a molecule in the DFT code, with a search for lower electronic states (57 atoms): 37 s on 16 vCPUs (AMD EPYC).", "RPBE single point of a molecule in the DFT code, with a search for lower electronic states (57 atoms): 27 s on 16 vCPUs (AMD EPYC).", "rev-vdW-DF2 single point of a molecule in the DFT code, with a search for lower electronic states, 2 runs (15 atoms): 77 to 87 s each on 8 vCPUs (Intel Xeon).", "optB88-vdW single point of a molecule in the DFT code, with a search for lower electronic states, 2 runs (15 atoms): 70 to 91 s each on 8 vCPUs (Intel Xeon).", "RPBE single point of a molecule in the DFT code, with a search for lower electronic states, 2 runs (15 atoms): 40 to 58 s each on 8 vCPUs (Intel Xeon).", "rev-vdW-DF2 single points on 2 structures in the DFT code, with a search for lower electronic states (253 atoms): 2,368 s on 32 vCPUs (Intel Xeon).", "optB88-vdW single points on 2 structures in the DFT code, with a search for lower electronic states (253 atoms): 3,743 s on 32 vCPUs (Intel Xeon).", "RPBE single points on 2 structures in the DFT code, with a search for lower electronic states (253 atoms): 2,302 s on 32 vCPUs (Intel Xeon).", "rev-vdW-DF2 single points on 3 structures in the DFT code, with a search for lower electronic states (253 atoms): 8,832 s on 32 vCPUs (Intel Xeon).", "optB88-vdW single points on 3 structures in the DFT code, with a search for lower electronic states (253 atoms): 3,855 s on 32 vCPUs (AMD EPYC).", "RPBE single points on 3 structures in the DFT code, with a search for lower electronic states (253 atoms): 4,998 s on 32 vCPUs (Intel Xeon).", "r²SCAN+rVV10 force constants by finite differences in the DFT code, 38 runs (196 to 253 atoms): 2,286 to 11,508 s each on 32 vCPUs (AMD EPYC, Intel Xeon).", "r²SCAN+rVV10 force constants by finite differences in the DFT code, 2 runs (57 atoms): 1,674 to 1,790 s each on 16 vCPUs (AMD EPYC).", "r²SCAN+rVV10 force constants by finite differences in the DFT code (15 atoms): 1,366 s on 8 vCPUs (Intel Xeon)."]}